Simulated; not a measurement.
{"formula": "BaAg4Sb2", "space_group": "P4_2/mnm", "property": "electric field gradients and quadrupole couplings", "method": {"name": "r²SCAN", "program": "dft", "known_error": "In our tests on 74 crystals, 83 quadrupole couplings of various elements lay typically 10% from the measured ones, and within 25% four times in five, though small ones can be far off."}, "notes": ["The gradients are for atoms at rest. Vzz is the tensor's principal value of largest size. A coupling is the size of eQVzz/h, for the isotope's tabulated quadrupole moment Q (Stone, IAEA, INDC(NDS)-0833, 2021).", "Spin–orbit coupling is left out, which can move the gradients at and beside Sb. In our tests it moved some heavy elements' by next to nothing, and Bi's in Bi₂Se₃ by over half."], "caution": "Some of these results are doubtful; see the notes after them.", "values": {"sites": {"Ba": {"Vzz_1e21_V_per_m2": -4.58, "asymmetry": 0.38, "isotope": "137Ba", "quadrupole_coupling_size_MHz": 26.1, "highest_NQR_line_MHz": 13.4}, "Ag": {"Vzz_1e21_V_per_m2": 4.13, "asymmetry": 0.14}, "Sb": {"Vzz_1e21_V_per_m2": -29.4, "asymmetry": 0.58, "Vzz_axis": "at right angles to c", "isotope": "121Sb", "quadrupole_coupling_size_MHz": 387, "highest_NQR_line_MHz": 110}}}, "structure": {"cell": {"a": 8.629, "c": 4.571}, "sites": [["Ba", "2a", 0, 0, 0], ["Ag", "8i", 0.1508, 0.5861, 0], ["Sb", "4f", 0.2815, 0.2815, 0]], "relaxed_in": "r²SCAN", "starting_structure": "a calculated one from the Alexandria database"}, "ground_state": {"method": "r²SCAN", "program": "dft", "energy_above_hull_meV_per_atom": 46, "magnetic_order": "none"}, "notes_on_the_results": {"notes": ["By Löwdin's projections, Sb's p orbital along the axis of Vzz holds 1.47 electrons, and the two across it 1.29 each on average. These counts move charge from anions to cations, so they compare only between sites with like neighbours, and to about 0.03 electron. In our tests an imbalance of under 0.2 electron followed the gradient poorly.", "At Ba and Ag, a coarser mesh of k-points may change the gradient by up to a quarter, or by 0.04 × 10²¹ V/m² where it is small.", "The remaining notes are on the crystal's structure and ground state.", "Another structure of this formula, one built by analogy with a form of SrAg₄Sb₂, in space group R-3m, lies 23 meV per atom below the crystal."]}, "run_times": {"this_property": ["r²SCAN single point with electric field gradients (14 atoms, 576 k-points): 28 s on 16 vCPUs (Intel Xeon).", "r²SCAN single point with electric field gradients (14 atoms, 252 k-points): 32 s on 4 vCPUs (Intel Xeon).", "r²SCAN single point (14 atoms, 252 k-points): 52 s on 4 vCPUs (Intel Xeon).", "Together these used 13 vCPU-minutes."]}}